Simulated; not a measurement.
{"formula": "Ag2NiGaF8", "space_group": "P2/m", "property": "refractive index and optical absorption", "method": {"name": "r²SCAN+U by independent particles, moved to HSE06's gap, without excitons, local fields, phonons or spin–orbit coupling", "program": "dft", "known_error": "We have no test on magnets, and in our tests on 54 other crystals with direct gaps over 1.2 eV, it missed the refractive index measured below the gap by 3% on average."}, "notes": ["Those differ slightly, which adds to the error of any difference between the runs, and can by itself fail a check.", "HSE06 can hold up moments and open a false gap in a compound that is really a metal, as many with one d electron or a mixed valence are.", "The onsets share the error of HSE06's gap. In our tests on 44 magnetic insulators of 3d metals, HSE06 missed the measured gap, mostly an edge of absorption, by 0.7 eV on average, and was usually too wide.", "Coordinates of k are in the reciprocal axes of the conventional cell.", "The remaining notes are on the crystal's structure and ground state.", "r²SCAN+U can choose the wrong magnetic order, or give one to a crystal that really has none."], "caution": "Some of these results are doubtful; see the notes after them.", "structure": {"cell": {"a": 5.093, "b": 6.25, "c": 5.068, "beta": 94.18}, "sites": [["Ag", "2i", 0, 0.2571, 0], ["Ni", "1g", 0.5, 0, 0.5], ["Ga", "1h", 0.5, 0.5, 0.5], ["F", "2m", 0.1861, 0, 0.2472], ["F", "2n", 0.1875, 0.5, 0.2772], ["F", "4o", 0.3668, 0.2668, 0.6953]], "relaxed_in": "r²SCAN+U (U = 2.4 eV on Ni)", "starting_structure": "a calculated one from the Alexandria database"}, "values": {"refractive_index_at_long_wavelengths": 2.18, "electronic_permittivity": 5.17, "refractive_index_at_589_nm": 1.67, "refractive_index_at_589_nm_by_polarisation": {"along b": 1.29, "at 39° from a": 1.54, "at 43° from c": 2.17}, "birefringence_at_long_wavelengths": 1.513, "birefringence_at_589_nm": 0.874, "abbe_number": null, "onset_of_direct_absorption_at_1_per_μm_eV": 0.74, "onset_above_band_gap_eV": 0.18, "onset_of_direct_absorption_at_10_per_μm_eV": 0.76, "direct_absorption_at_589_nm_per_μm": 0.41, "efficiency_of_an_ideal_solar_cell_0.5_μm_thick_by_direct_absorption_percent": 9.7}, "ground_state": {"method": "r²SCAN+U", "program": "dft", "energy_above_hull_meV_per_atom": 55, "magnetic_order": "ferromagnetic"}, "notes_on_the_results": {"notes": ["Every transition is moved up by 0.50 eV, which makes the least direct gap 0.74 eV, as in HSE06. The band gap in HSE06 is 0.56 eV, and without phonons nothing is absorbed between the two.", "The transition across r²SCAN+U's least direct gap, at the zone-boundary point k = (0, 0.5, 0), is weak: its Kane energy 2|p|²/m is 0.02 eV, as a mean over polarisations. No transition at that point up to 3.0 eV higher has a mean Kane energy of 1 eV. But absorption is strong just above that gap, so the transition across the least direct gap doesn't describe the edge.", "Some polarisation reaches 1 per μm at 0.74 eV, but from 0.92 to 1.14 eV none does, and only at 1.28 eV do they all. The first polarisation lies along b and the last along b, 0° apart. In between, the strongest absorption falls back to 0.00 per μm, at 1.00 eV.", "Up to 8 eV, the mean ε₂, smoothed by 0.1 eV, has 5 peaks, of which the lowest in energy and the most prominent are 11 at 0.8 eV, 0.57 at 1.4 eV, 1.1 at 2.3 eV and 1.4 at 4.7 eV.", "Light of 589 nm lies above the direct gap, so the index there is the real part of a complex one, which we haven't tested and which can change fast with the wavelength. The mean index doesn't rise from 656 nm to 486, where it is 1.52 and 1.44, so it has no Abbe number.", "The mean indices, the absorption, its onsets and the efficiency are from n and k averaged over the three principal polarisations, whose permittivities are the eigenvalues of the complex tensor. The electronic permittivity is the mean of those eigenvalues in the static limit, and so needn't be the mean index squared. At 589 nm the three polarisations have indices of 1.29, 1.54 and 2.17, and coefficients 4πk/λ of 0.41, 0.07 and 0.75 per μm. The onsets that are given for single polarisations are for linear ones, which needn't be these. Where the polarisations differ much, a real film or powder can be far from their mean, depending on its grains' size and orientation.", "Sunlight (AM1.5G) offers 64.1 mA/cm² above the band gap of 0.56 eV, of which a film 500 nm thick on a mirror, with no reflection at its front, absorbs 36.9 by direct transitions. With only the radiative loss of a perfect absorber with that gap, a film's efficiency would be 9.7%. That is as uncertain as the absorption near the edge.", "At photon energies where a polarisation has a negative ε₁ and an ε₂ under 0.05, it reflects light and hardly absorbs it, so its k counts as zero in the absorption, the onsets and the efficiency. That holds for a uniform film, and for these smeared lines, which have no far tails. Lines with tails could absorb much of that light, and so could a film of very fine grains, unless all three ε₁ are negative. Counting that k would raise the efficiency from 9.7 to 12.7%.", "The shift exceeds the gap that it corrects, so the strength of the absorption near the edge is uncertain. Where that absorption is strong, the index is uncertain too, even at long wavelengths. In a magnet one shift for all transitions is crude, and those within an ion's own shell, which colour many such crystals, are missing.", "The remaining notes are on the crystal's structure and ground state.", "The crystal has moments on Ag, which has no U, and in our tests on such compounds so narrow a gap in r²SCAN+U was typically a seventh of HSE06's."]}, "run_times": {"this_property": ["HSE06 single point with band energies, 2 runs (12 atoms, 48 k-points, spin-polarised): 41 s (bands at 5 k-points) and 44 s (bands at 8 k-points) on 16 vCPUs (AMD EPYC).", "PBEsol+U single point, 2 runs (12 atoms, 20 k-points, spin-polarised): 6 to 7 s each on 4 vCPUs (AMD EPYC).", "PBEsol+U search for the lowest filling of the orbitals (12 atoms, 20 k-points, spin-polarised, light settings): 10 s on 4 vCPUs (AMD EPYC).", "HSE06 single point with band energies (12 atoms, 48 k-points, bands at 8 k-points, spin-polarised): 2.8 min on 16 vCPUs (AMD EPYC).", "r²SCAN+U single point with independent-particle optics, 2 runs (12 atoms, 256 k-points, spin-polarised): 41 s (1 k-point for the optics, 20 empty bands) and 6.3 min (41 empty bands, k·p interpolation between the k-points) on 16 vCPUs (AMD EPYC).", "Together these used 3.0 vCPU-hours."]}}